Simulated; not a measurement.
{"step": "Me-amd* + HI* → HMe-amd* + I*", "abbreviations": {"HMe-amd": "N,N'-dimethylacetamidine, C4H10N2", "Me-amd": "N,N'-dimethylacetamidinate, C4H9N2"}, "face": "Co(0001)", "about": "Part of a network of reactions for the thermal atomic layer deposition of Co on itself. The slab was cut from the crystal at rev-vdW-DF2's lattice (a = 2.478, c = 4.003 Å), and is 6.0 Å thick, with its lowest 50% of atoms held. It's a magnet in rev-vdW-DF2, with up to 1.7 μB on an atom, and the learned potentials that proposed its structures take no spin. In rev-vdW-DF2's tests of this slab with Cl, CO and an adatom, a finer k-mesh than the energies' moved an energy of adsorption by up to 0.02 eV (1.2%), a wider cell (where the site was the same) by 0.01 eV (0.7%), and more held layers by 0.02 eV (0.9%), where the percentages are of those energies' mean size. r²SCAN+rVV10 makes the clean slab a stronger magnet than rev-vdW-DF2 does (1.80 μB an atom against 1.67), and can stand apart on it: counted from CH₄ and H₂, it puts a C atom 0.67 eV higher, against at most 0.13 on the pure metals without spin.", "method": "Plane-wave PAW DFT in our DFT code. rev-vdW-DF2 made the structures and vibrations, from starts that learned potentials proposed, and r²SCAN+rVV10, optB88-vdW and RPBE are single points on those structures. optB88-vdW is close kin to rev-vdW-DF2, so their agreement shows little, and RPBE has no dispersion, so it binds large fragments too weakly. A star marks what is adsorbed. Each fragment is alone in its cell on a clean face, where a film that grows is crowded and rough. Energies are electronic, with no zero-point energy unless they say so. The slab is Co64, with its lowest 32 atoms held, in a cell of 0.85 nm² by 25 Å, with a dipole correction. Its k-mesh is 2×2 shifted for structures and 3×3 shifted for energies, which are extrapolated from a Gaussian smearing of 0.2 eV. Each energy had a search for lower electronic states. rev-vdW-DF2's also tested for a magnet, and the other methods have spin only where it found one. Reactants and products are each at their lowest found, and apart, from runs that aren't among those timed here.", "search": "The learned potential PET-MAD began 36 scans and 80 guesses with the bonds half made, and refined the lowest.", "known_errors": ["Against 9 binding energies of H, O and small molecules on Ru, Rh and Ir, derived from measurements, the mean absolute error was 0.33 eV (29% of the mean size) in rev-vdW-DF2, 0.49 (43%) in r²SCAN+rVV10, 0.33 (29%) in optB88-vdW and 0.29 (25%) in RPBE. In rev-vdW-DF2, all of them were too strong. RPBE's error is mostly that of NH₃ and two alkanes, which it binds too weakly or not at all. In rev-vdW-DF2, 7 differences between them of over 0.2 eV (0.61 on average) were 25% off, and 100% had the right sign. So rev-vdW-DF2 missed our pass mark (0.2 eV and 25%, with differences under 50% off and 85% right in sign). Trends between faces are barely tested. No measured case had a halogen, a precursor or a large ligand, or was on Mo or a compound.", "A random 162 steps were searched again on PET-MAD alone, about three times as hard and from another seed. In rev-vdW-DF2 its top was over 0.1 eV lower (about 14% of a typical barrier) in 24, and that much higher in 11. Only 10 of the lower ones were converged saddles that lead to the products, and those were at most 0.5 eV lower.", "As a test of the program alone, VASP made r²SCAN+rVV10 single points on the same structures for 1099 steps of smaller fragments without spin. Its barriers differed from our DFT code's by a mean 0.004 eV (0.6% of their mean size), and by at most 0.03."], "outcome": "Its barrier is unknown, which doesn't show that the step is slow. The search with the potential found no path from these reactants to these products.", "reaction_energy_eV": {"rev-vdW-DF2": -1.67, "r²SCAN+rVV10": -1.78, "optB88-vdW": -1.62, "RPBE": -1.44, "range": "0.34 eV, 21% of their mean size (0.16 eV without RPBE)", "signs": "agree"}, "run_times": ["a search for a fragment's poses with the learned potential PET-MAD (79 atoms): 673 s on 16 vCPUs (Intel Xeon).", "a search for a step's saddles with the learned potential PET-MAD (81 atoms): 2,238 s on 16 vCPUs (AMD EPYC)."]}